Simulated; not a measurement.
{"formula": "C6H12F6N2OSi", "space_group": "P2_1", "property": "band gap", "method": {"name": "HSE06, without phonons or spin–orbit coupling, but for the values that name the coupling", "program": "dft", "known_error": "In our tests on crystals of molecules or rare-gas atoms, HSE06's gap was 2 to 4.6 eV narrower than our G₀W₀'s and 3.8 narrower than one measured band gap, though 0.3 above one edge of absorption."}, "notes": ["HSE06's band edges were sought on its k-mesh, at points where the ground state's bands lie at or near their edges, and where its own levels pointed to a narrower gap. So a place that symmetry doesn't fix is usually taken from those bands, and is only rough.", "Coordinates of k are in the reciprocal axes of the conventional cell."], "values": {"band_gap_eV": 5.85, "gap_type": "indirect, but nearly direct", "valence_top_at": "Γ", "conduction_bottom_at": "near k = (0.07, 0.46, −0.08)", "least_direct_gap_eV": 5.87, "least_direct_gap_at": "near k = (0.07, 0.46, −0.08)", "band_gap_with_spin_orbit_eV": 5.85}, "structure": {"cell": {"a": 8.856, "b": 5.75, "c": 10.318, "beta": 112.02}, "sites": [["N", "2a", 0.201, 0, 0.0959], ["N", "2a", 0.2528, 0.7848, 0.6201], ["H", "2a", 0.149, 0.9306, -0.0032], ["H", "2a", 0.1725, 0.7066, 0.5303], ["H", "2a", 0.1492, 0.916, 0.1576], ["H", "2a", 0.1679, 0.1736, 0.0914], ["H", "2a", 0.1571, 0.4008, 0.7103], ["H", "2a", 0.1819, 0.8668, 0.6655], ["H", "2a", 0.3224, 0.9081, 0.5904], ["H", "2a", 0.334, 0.1058, 0.8691], ["H", "2a", 0.3638, 0.6502, 0.0407], ["H", "2a", 0.3619, 0.1719, 0.4646], ["H", "2a", 0.4201, 0.2944, 0.2636], ["H", "2a", 0.4625, 0.6441, 0.421], ["Si", "2a", 0.0813, 0.5096, 0.2569], ["C", "2a", 0.288, 0.4199, 0.7494], ["C", "2a", 0.3584, 0.6116, 0.7137], ["C", "2a", 0.3772, 0.9734, 0.1485], ["C", "2a", 0.3883, 0.2548, 0.8391], ["C", "2a", 0.4432, 0.7794, 0.1096], ["C", "2a", 0.4743, 0.1433, 0.2356], ["O", "2a", 0.4357, 0.0634, 0.5302], ["F", "2a", 0.0195, 0.2478, 0.8263], ["F", "2a", 0.0232, 0.5598, 0.3942], ["F", "2a", 0.0923, 0.8494, 0.8203], ["F", "2a", 0.1353, 0.4586, 0.1171], ["F", "2a", 0.1815, 0.2683, 0.3345], ["F", "2a", 0.249, 0.6748, 0.3335]], "relaxed_in": "r²SCAN+rVV10", "starting_structure": "a measured one from the Crystallography Open Database"}, "ground_state": {"method": "r²SCAN+rVV10", "program": "dft", "energy_above_hull_meV_per_atom": 108, "band_gap_eV": 4.99, "magnetic_order": "none"}, "notes_on_the_results": {"notes": ["Spin–orbit coupling doesn't change the gap in r²SCAN on this structure, and so is taken not to change HSE06's.", "The remaining notes are on the crystal's structure and ground state.", "Its volume ends 6% smaller than in the measured structure from which it began. The calculation leaves out thermal and zero-point expansion."]}, "run_times": {"this_property": ["HSE06 single point with band energies (56 atoms, 12 k-points, bands at 8 k-points): 61 s on 16 vCPUs (Intel Xeon).", "r²SCAN single point, 2 runs (56 atoms): 9 s (24 k-points) and 27 s (96 k-points) on 16 vCPUs.", "r²SCAN single point with band energies, 3 runs (56 atoms, 24 k-points): from 21 s (bands at 20 k-points) to 28 s (bands at 49 k-points) on 16 vCPUs (Intel Xeon), summing to 76 s.", "r²SCAN+SOC single point with band energies (56 atoms, 24 k-points, with a search for the band edges over many further k-points): 1.9 min on 16 vCPUs (AMD EPYC).", "Together these used 76 vCPU-minutes.", "Of these, the runs added for a study of the band edges with spin–orbit coupling (methods run: r²SCAN, r²SCAN+SOC) used 59 vCPU-minutes.", "A calculation may also rest on runs that weren't added for it."]}}